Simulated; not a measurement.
{"material": "amorphous SiO₂/largely crystalline HfO₂ with an oxide layer of Ta, at 10.9×10¹⁴ cations/cm²", "family": "thinner and thicker dipole layers between amorphous silica and largely crystalline hafnia", "design": {"dopant": "Ta", "codopant": null, "share": 50, "cations": 12}, "added_cations_1e14_per_cm2": {"Ta": 10.88}, "method": "Learned potentials made this structure. NEP89 quenched the two films, and PET-MAD relaxed them, and then, with every mass set to 25 u, melted the middle of the stack at 5000 K, held it at 3200 K for 4.5 ps, cooled it to 1400 K in 9 ps and then to 100 K, and relaxed it. r²SCAN at 500 eV (PAW, Γ point, dipole correction) then relaxed it for up to 12 steps, towards 0.12 eV/Å. Atoms tagged 0 stayed where the potentials put them, and those tagged 2 moved as one body. The undoped stacks' and crystalline oxides' values were calculated beforehand in the DFT code, with the same PAW files. A threshold shift is the vacuum step of a blank, which is the same stack with a layer of HfO₂, less this stack's. The blank's layer has as many cations as this one. What HSE06 adds to the blank is taken from a blank with eight. No cell was tested for whether bonds still join the silica to the hafnia.", "check_against_measurements": "At this dose the method failed its check. With La, Al and Y, mean shifts from the blank were 0.37 V off, where predicting no shift gives 0.29, though the three came out in the measured order. From the stack with no layer, which wasn't the check's zero, they were 0.20 V off. The measured values were interpolated or scaled from other doses, and the other elements and quantities are unchecked at this one. Measured with Ta alone, in other stacks: about +0.1 V from a cap of unknown dose (Sato et al., VLSI Symposium 2008).", "limits": "There is no silicon channel, gate metal or fixed charge, and the layer was put at the interface by hand. The potentials have no explicit long-range electrostatics. PET-MAD's energies favour large dipoles more than r²SCAN's do, so it probably exaggerates differences between layers. The slab's free faces can set its gap. The melt's height is fixed by an assumed volume for each oxide, which the added thickness mostly repeats.", "note": "This is one small glass. Its step scatters from glass to glass by 0.6 to 1.2 V, depending on the layer, so only the mean of many is a prediction. A state's shares are as the DFT code divides it among the atoms, and another division would give other shares.", "zero_of_the_shifts": "The blank only adds HfO₂ to HfO₂, which should shift nothing, yet its vacuum step lies 0.41 ± 0.05 V from that of the stack with no layer, for an unknown cause. So the zero of these shifts is unsure by about that much, and those from the blank were mostly more negative than the measured ones. This layer's mean shift is negative from the blank and positive from the stack with no layer, so the calculation doesn't show which way it moves a threshold.", "threshold_shift_of_all_cells_V": {"mean": -0.365, "standard_error": 0.061, "cells": 128, "mean_from_the_stack_with_no_layer": 0.045}, "r2SCAN": {"vacuum_step_hafnia_less_silica_eV": -1.157, "slab_gap_eV": 3.704, "highest_filled_state_shares": {"O": 0.95, "Si": 0.0, "Hf": 0.05, "Ta": 0.0}, "lowest_empty_state_shares": {"O": 0.33, "Si": 0.0, "Hf": 0.03, "Ta": 0.63}, "threshold_shift_V": -0.56, "largest_force_left_eV_per_angstrom": 0.112, "dopants": {"Ta": {"effective_coordination_number": 5.09, "oxygen_bond_angstrom": 1.937, "share_of_its_oxygens_on_Si": 0.19, "share_of_its_oxygens_on_Hf": 0.47}}, "Si_O_Si_bridges": 44, "oxygens_on_one_Si": 8, "O_O_bonds": 0}, "structure_from_the_learned_potentials": {"cell_angstrom": [10.5, 10.5, 31.0], "elements": "O O Si O O O O O O Si Si Si Si O O Si O Si O O O Si Si O O Si O O Si O O O O Si O Si Si O O Si O O O O O O O O Si O O O Si O O O O Si Si Si Si O Si Si O O O O O Si O O Hf O O Hf O Hf Hf O O O Hf Hf O O Hf O Hf O Hf O O O Hf O Hf O O O O O Hf O O O O O O O O O O O O O O O O Hf O O Hf Hf O O O Hf O O Hf Hf O O O Hf O O Hf Hf O Hf Hf Hf Ta O O O O O O Ta O Ta O O O O Ta O O O Ta O O Ta O Ta Ta Ta O O O O O O O O O Ta O O O Ta O Ta", "tags": "110010010100100011101110111010101001111001101001011001010110000100111010212121212121211122222212111112212222111211112111111211222211222212212122111111111111111111111111111111111111111111", "positions_angstrom": [[1.45, 0.709, 12.264], [4.241, 8.618, 9.719], [0.344, 5.976, 6.082], [9.718, 9.804, 5.27], [4.874, 1.98, 14.158], [4.152, 6.838, 7.769], [7.251, 0.693, 5.154], [8.99, 4.507, 11.372], [0.529, 8.757, 7.389], [6.653, 9.897, 11.289], [0.458, 9.596, 8.761], [3.5, 6.407, 6.342], [5.392, 5.29, 11.847], [6.832, 5.11, 6.632], [0.654, 3.058, 7.813], [5.507, 4.121, 6.5], [6.73, 10.295, 9.695], [9.323, 8.649, 11.096], [7.438, 5.213, 8.944], [6.113, 8.684, 7.774], [1.687, 2.382, 10.141], [6.256, 4.049, 9.274], [8.492, 5.882, 12.096], [4.323, 5.068, 5.885], [0.121, 8.818, 12.038], [3.053, 9.42, 10.453], [10.083, 4.466, 16.326], [5.189, 3.599, 8.008], [0.49, 2.108, 9.114], [5.562, 2.706, 5.628], [6.879, 5.806, 12.202], [8.28, 10.356, 7.358], [5.962, 0.454, 12.331], [6.818, 10.139, 8.041], [4.544, 0.043, 5.238], [2.445, 1.558, 11.299], [4.022, 3.129, 13.451], [5.845, 8.546, 11.663], [9.636, 9.16, 9.591], [5.759, 1.071, 5.792], [3.595, 9.379, 7.389], [4.305, 6.464, 11.703], [7.158, 2.917, 10.057], [9.48, 6.137, 7.011], [3.326, 2.61, 12.102], [8.721, 3.647, 7.362], [3.735, 7.748, 5.38], [1.676, 9.132, 9.71], [0.486, 8.895, 5.755], [9.636, 2.301, 9.971], [8.877, 7.105, 11.093], [1.92, 6.02, 6.559], [4.563, 8.34, 8.193], [8.423, 2.227, 12.388], [1.916, 9.595, 5.31], [5.264, 4.581, 10.408], [0.292, 7.362, 5.185], [4.479, 7.939, 12.29], [5.781, 0.678, 13.946], [8.717, 0.44, 5.886], [3.476, 9.358, 5.76], [0.119, 4.393, 5.603], [10.071, 3.192, 6.597], [8.539, 2.996, 10.947], [9.642, 1.796, 5.885], [0.574, 0.648, 8.385], [3.127, 8.812, 11.964], [3.399, 0.488, 10.529], [6.842, 2.941, 17.695], [8.234, 5.179, 7.499], [8.188, 9.621, 11.721], [5.866, 0.78, 7.388], [6.689, 5.994, 24.319], [5.547, 8.187, 17.77], [4.94, 7.107, 24.028], [5.106, 1.909, 21.576], [6.688, 4.621, 25.791], [1.56, 10.324, 21.624], [1.442, 3.33, 25.419], [1.144, 5.547, 14.581], [3.191, 4.621, 25.79], [6.7, 6.167, 22.187], [8.44, 8.58, 25.415], [10.418, 1.524, 17.741], [1.443, 9.835, 23.832], [2.649, 8.601, 21.808], [8.969, 3.218, 22.154], [0.325, 3.239, 21.741], [3.189, 5.994, 24.316], [3.19, 9.871, 25.791], [10.19, 0.747, 24.315], [10.19, 4.623, 25.792], [3.19, 2.18, 25.845], [6.69, 7.43, 25.844], [1.507, 6.838, 21.167], [1.442, 4.585, 23.835], [7.247, 3.486, 19.697], [10.237, 6.506, 22.14], [4.312, 9.82, 19.904], [3.378, 8.984, 16.987], [3.409, 3.239, 18.772], [8.438, 4.585, 23.836], [8.44, 3.33, 25.418], [8.761, 8.493, 17.656], [10.19, 2.182, 25.843], [3.189, 7.43, 25.841], [4.94, 1.859, 24.028], [10.19, 7.433, 25.843], [7.246, 0.896, 14.564], [3.453, 0.569, 22.208], [3.677, 3.379, 21.454], [8.438, 9.835, 23.831], [8.746, 4.384, 18.433], [9.382, 0.205, 18.969], [4.007, 6.565, 15.953], [10.168, 0.585, 22.201], [8.44, 7.11, 24.027], [7.463, 6.802, 19.304], [6.464, 3.307, 21.901], [4.656, 9.235, 21.798], [3.126, 5.969, 22.116], [6.219, 0.291, 22.067], [0.084, 8.466, 18.461], [6.69, 0.744, 24.318], [1.953, 4.716, 17.032], [5.702, 1.896, 19.659], [10.189, 9.873, 25.784], [1.441, 8.58, 25.415], [4.94, 9.832, 23.834], [1.442, 1.862, 24.028], [8.395, 6.749, 21.083], [1.869, 3.166, 20.429], [4.941, 4.583, 23.833], [6.691, 2.18, 25.844], [6.691, 9.871, 25.79], [4.94, 8.578, 25.417], [8.521, 4.649, 20.91], [8.44, 1.861, 24.027], [3.19, 0.744, 24.319], [0.208, 5.178, 18.333], [1.44, 7.11, 24.026], [4.98, 5.174, 21.557], [10.189, 5.995, 24.319], [4.941, 3.329, 25.417], [0.718, 9.876, 13.481], [8.552, 6.262, 16.236], [2.253, 10.21, 14.676], [4.84, 7.493, 20.69], [5.7, 4.65, 19.801], [0.445, 6.951, 17.1], [1.51, 1.91, 16.391], [7.944, 4.298, 16.63], [0.265, 8.305, 14.663], [9.002, 10.423, 20.788], [7.801, 3.646, 14.845], [4.116, 0.982, 17.107], [2.102, 7.958, 19.3], [0.486, 3.109, 18.77], [2.535, 0.13, 16.441], [6.502, 5.479, 17.078], [4.704, 3.695, 16.535], [4.542, 7.802, 13.872], [3.758, 5.214, 17.142], [5.038, 10.088, 14.898], [4.978, 4.349, 13.083], [4.021, 8.137, 19.031], [9.881, 0.377, 14.146], [4.845, 2.445, 17.971], [4.93, 8.314, 15.633], [10.213, 6.601, 15.158], [10.106, 6.8, 19.589], [1.002, 10.168, 17.498], [8.351, 1.855, 20.753], [9.138, 2.01, 16.366], [9.176, 6.173, 13.555], [1.545, 5.185, 19.947], [6.712, 7.991, 15.641], [0.018, 2.948, 14.103], [2.863, 3.538, 14.494], [7.313, 7.292, 17.495], [0.174, 9.23, 20.551], [8.084, 8.843, 21.034], [3.935, 6.186, 18.688], [8.729, 2.041, 14.291], [1.721, 1.176, 20.211], [1.173, 3.733, 15.292]]}, "structure_after_r2SCAN": {"cell_angstrom": [10.5, 10.5, 31.0], "elements": "O O Si O O O O O O Si Si Si Si O O Si O Si O O O Si Si O O Si O O Si O O O O Si O Si Si O O Si O O O O O O O O Si O O O Si O O O O Si Si Si Si O Si Si O O O O O Si O O Hf O O Hf O Hf Hf O O O Hf Hf O O Hf O Hf O Hf O O O Hf O Hf O O O O O Hf O O O O O O O O O O O O O O O O Hf O O Hf Hf O O O Hf O O Hf Hf O O O Hf O O Hf Hf O Hf Hf Hf Ta O O O O O O Ta O Ta O O O O Ta O O O Ta O O Ta O Ta Ta Ta O O O O O O O O O Ta O O O Ta O Ta", "tags": "110010010100100011101110111010101001111001101001011001010110000100111010212121212121211122222212111112212222111211112111111211222211222212212122111111111111111111111111111111111111111111", "positions_angstrom": [[1.598, 0.803, 12.185], [4.242, 8.578, 9.722], [0.344, 5.976, 6.082], [9.718, 9.804, 5.27], [5.013, 2.044, 14.124], [4.152, 6.838, 7.769], [7.251, 0.693, 5.154], [9.025, 4.534, 11.331], [0.529, 8.757, 7.389], [6.68, 9.934, 11.283], [0.458, 9.596, 8.761], [3.5, 6.407, 6.342], [5.503, 5.385, 11.807], [6.832, 5.11, 6.632], [0.654, 3.058, 7.813], [5.507, 4.121, 6.5], [6.745, 10.304, 9.686], [9.364, 8.68, 11.071], [7.458, 5.228, 8.939], [6.113, 8.684, 7.774], [1.782, 2.415, 10.068], [6.281, 4.061, 9.262], [8.594, 5.934, 12.036], [4.323, 5.068, 5.885], [0.174, 8.928, 11.97], [3.068, 9.433, 10.41], [10.285, 4.642, 16.157], [5.189, 3.599, 8.008], [0.536, 2.11, 9.106], [5.562, 2.706, 5.628], [6.976, 5.954, 12.14], [8.28, 10.356, 7.358], [6.096, 0.566, 12.298], [6.818, 10.139, 8.041], [4.544, 0.043, 5.238], [2.597, 1.61, 11.198], [4.207, 3.167, 13.33], [5.789, 8.656, 11.708], [9.622, 9.207, 9.566], [5.759, 1.071, 5.792], [3.595, 9.379, 7.389], [4.359, 6.51, 11.732], [7.188, 2.938, 10.057], [9.48, 6.137, 7.011], [3.559, 2.625, 11.962], [8.721, 3.647, 7.362], [3.735, 7.748, 5.38], [1.688, 9.138, 9.686], [0.486, 8.895, 5.755], [9.693, 2.32, 9.968], [9.012, 7.118, 11.009], [1.92, 6.02, 6.559], [4.563, 8.34, 8.193], [8.53, 2.242, 12.355], [1.916, 9.595, 5.31], [5.322, 4.678, 10.375], [0.292, 7.362, 5.185], [4.44, 7.999, 12.303], [5.95, 0.762, 13.913], [8.717, 0.44, 5.886], [3.476, 9.358, 5.76], [0.119, 4.393, 5.603], [10.071, 3.192, 6.597], [8.588, 3.021, 10.923], [9.642, 1.796, 5.885], [0.574, 0.648, 8.385], [3.08, 8.852, 11.935], [3.483, 0.485, 10.422], [7.097, 3.065, 17.55], [8.234, 5.179, 7.499], [8.191, 9.574, 11.72], [5.866, 0.78, 7.388], [6.994, 6.218, 24.14], [5.78, 8.353, 17.652], [5.245, 7.332, 23.849], [5.38, 2.137, 21.452], [6.993, 4.845, 25.612], [1.846, 10.523, 21.439], [1.747, 3.554, 25.24], [1.363, 5.642, 14.425], [3.496, 4.845, 25.611], [6.996, 6.363, 22.023], [8.746, 8.805, 25.236], [10.686, 1.668, 17.643], [1.748, 10.06, 23.654], [2.94, 8.81, 21.637], [9.27, 3.431, 21.99], [0.632, 3.434, 21.587], [3.494, 6.218, 24.138], [3.495, 10.095, 25.612], [10.495, 0.972, 24.136], [10.495, 4.848, 25.613], [3.496, 2.404, 25.667], [6.996, 7.654, 25.665], [1.798, 7.032, 21.012], [1.747, 4.809, 23.656], [7.52, 3.654, 19.553], [10.531, 6.704, 21.976], [4.579, 9.984, 19.741], [3.572, 9.107, 16.912], [3.734, 3.5, 18.583], [8.744, 4.81, 23.657], [8.746, 3.554, 25.24], [8.993, 8.672, 17.452], [10.495, 2.406, 25.664], [3.494, 7.654, 25.663], [5.245, 2.083, 23.85], [10.495, 7.657, 25.664], [7.404, 0.996, 14.556], [3.744, 0.788, 22.032], [3.961, 3.603, 21.265], [8.744, 10.059, 23.652], [8.989, 4.526, 18.272], [9.591, 0.377, 18.831], [4.228, 6.626, 15.995], [10.47, 0.796, 22.028], [8.745, 7.334, 23.849], [7.741, 6.986, 19.138], [6.758, 3.521, 21.733], [4.964, 9.433, 21.624], [3.406, 6.176, 21.945], [6.533, 0.516, 21.885], [0.303, 8.623, 18.292], [6.995, 0.969, 24.14], [2.149, 4.835, 16.897], [5.938, 2.096, 19.527], [10.494, 10.098, 25.606], [1.746, 8.804, 25.236], [5.245, 10.056, 23.655], [1.747, 2.086, 23.849], [8.681, 6.933, 20.914], [2.149, 3.372, 20.269], [5.246, 4.807, 23.654], [6.996, 2.404, 25.666], [6.996, 10.095, 25.611], [5.246, 8.802, 25.238], [8.821, 4.837, 20.732], [8.745, 2.085, 23.848], [3.495, 0.969, 24.14], [0.425, 5.345, 18.193], [1.745, 7.334, 23.848], [5.27, 5.417, 21.358], [10.494, 6.22, 24.14], [5.246, 3.553, 25.238], [0.889, 9.948, 13.384], [8.77, 6.416, 16.118], [2.443, 10.304, 14.57], [5.145, 7.688, 20.567], [6.018, 4.858, 19.632], [0.678, 7.088, 16.96], [1.756, 2.046, 16.271], [8.155, 4.47, 16.488], [0.498, 8.38, 14.539], [9.255, 10.607, 20.657], [8.0, 3.743, 14.739], [4.353, 1.101, 17.008], [2.329, 8.134, 19.167], [0.743, 3.281, 18.63], [2.768, 0.269, 16.309], [6.736, 5.636, 16.974], [4.961, 3.838, 16.385], [4.426, 7.881, 13.88], [3.959, 5.256, 17.168], [5.2, 10.158, 14.828], [5.19, 4.377, 13.015], [4.248, 8.293, 18.895], [10.056, 0.438, 14.074], [5.139, 2.572, 17.798], [5.067, 8.381, 15.571], [10.432, 6.679, 15.02], [10.349, 6.987, 19.436], [1.24, 10.32, 17.379], [8.636, 2.06, 20.615], [9.413, 2.119, 16.256], [9.336, 6.237, 13.461], [1.782, 5.368, 19.783], [6.845, 8.042, 15.463], [0.198, 3.036, 13.996], [3.022, 3.606, 14.32], [7.541, 7.467, 17.339], [0.436, 9.446, 20.382], [8.351, 9.014, 20.892], [4.148, 6.33, 18.676], [8.917, 2.107, 14.244], [2.015, 1.379, 20.021], [1.37, 3.838, 15.157]]}, "run_times": ["melt and quench of 2 cells with the learned potential PET-MAD, 64 runs (186 atoms): 2,757 to 5,511 s each on 4 vCPUs (AMD EPYC, Intel Xeon).", "r²SCAN relaxation, 128 runs (186 atoms): 140 to 1,916 s each on 16 vCPUs (AMD EPYC, Intel Xeon).", "HSE06 single point, 4 runs (186 atoms): 699 to 1,373 s each on 16 vCPUs (AMD EPYC, Intel Xeon)."]}